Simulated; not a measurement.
{"formula": "Ca5(AsO4)3F", "space_group": "P-1", "property": "Seebeck coefficient against doping and temperature", "of": {"carriers": "holes"}, "method": {"name": "Boltzmann equation at a constant relaxation time, on HSE06's bands with spin–orbit coupling, as our own script fitted them to its levels and r²SCAN's", "program": "The DFT code and BoltzTraP2 26.3.1", "known_error": "In our only tests with gaps over 1 eV in r²SCAN, on three oxides and TiCoSb, whose gaps reach 2.2 eV, it fell short of all 14 measured coefficients, typically by a third. Our checks add no k-points between the lines that a note describes, so a value can occasionally be off by several times what they show, above all where many bands cross near an edge, as in a supercell."}, "notes": ["Each mass is that of one parabolic band with as many holes and the same conductivity or Seebeck coefficient.", "The values without an axis are for grains of all orientations side by side. In so low a symmetry the axes are the conductivity's principal ones, which are found anew at each doping and temperature.", "While one sign of carrier conducts, the coefficient depends on how the relaxation time changes with energy, and not on its length. The second set of values has scattering in proportion to the density of states, which in doped crystals missed measurements by more, nearly always falling short, and sometimes had the wrong sign.", "Doping only moves the Fermi level in the static crystal's bands, which is crude at 10²¹ per cm³. Phonon drag and polarons are left out, and whether the crystal can be so doped or so heated isn't calculated.", "The remaining notes are on the crystal's structure and ground state.", "The gap in r²SCAN is typically 20 to 30% too narrow, by our tests."], "caution": "Some of these results are doubtful; see the notes after them.", "structure": {"cell": {"a": 6.98, "b": 9.558, "c": 9.653, "alpha": 60.55, "beta": 88.09, "gamma": 89}, "sites": [["Ca", "2i", 0.0022, 0.311, 0.3455], ["Ca", "2i", 0.2328, 0.749, 0.2477], ["Ca", "2i", 0.2442, 0.0077, 0.7556], ["Ca", "2i", 0.2665, 0.228, 1.006], ["Ca", "2i", 0.4958, 0.3563, 0.3006], ["As", "2i", 0.2258, 0.6283, 0.9735], ["As", "2i", 0.2631, 0.3891, 0.6303], ["As", "2i", 0.2632, 0.9737, 0.3959], ["O", "2i", 0.0509, 0.7679, 0.8981], ["O", "2i", 0.0515, 0.903, 0.3746], ["O", "2i", 0.0981, 0.2774, 0.7727], ["O", "2i", 0.2188, 0.5186, 0.879], ["O", "2i", 0.2161, 0.5191, 0.1737], ["O", "2i", 0.2116, 0.5877, 0.5324], ["O", "2i", 0.2575, 0.1745, 0.3125], ["O", "2i", 0.2789, 0.3125, 0.5065], ["O", "2i", 0.2956, 0.8757, 0.595], ["O", "2i", 0.4271, 0.9248, 0.2954], ["O", "2i", 0.4364, 0.7278, 0.9141], ["O", "2i", 0.4625, 0.3695, 0.7343], ["F", "2i", 0.2556, 0.9821, 0.0063]], "relaxed_in": "r²SCAN", "starting_structure": "a measured one from the Crystallography Open Database"}, "values": {"net_doping_per_cm3": [1e+18, 1e+19, 1e+20, 1e+21], "seebeck_coefficient_microvolt_per_K": {"300 K": [768, 570, 373, 186], "600 K": [841, 642, 444, 247], "900 K": [871, 673, 475, 276]}, "seebeck_coefficient_with_scattering_by_density_of_states_microvolt_per_K": {"300 K": [716, 518, 321, 142], "600 K": [814, 616, 418, 225], "900 K": [855, 657, 458, 262]}, "seebeck_coefficient_by_axis_microvolt_per_K": {"best conducting": {"300 K": [772, 574, 376, 190], "600 K": [840, 642, 443, 246], "900 K": [865, 666, 468, 269]}, "second": {"300 K": [756, 558, 361, 173], "600 K": [832, 634, 436, 240], "900 K": [868, 670, 471, 273]}, "third": {"300 K": [780, 582, 384, 194], "600 K": [855, 657, 459, 262], "900 K": [892, 694, 495, 298]}}, "conductivity_over_relaxation_time_1e18_per_ohm_m_s": {"300 K": [0.0014, 0.014, 0.14, 1.2], "600 K": [0.00094, 0.0094, 0.093, 0.89], "900 K": [0.00073, 0.0073, 0.073, 0.71]}, "conductivity_over_relaxation_time_by_axis_1e18_per_ohm_m_s": {"best conducting": {"300 K": [0.0021, 0.021, 0.2, 1.8], "600 K": [0.0014, 0.014, 0.14, 1.4], "900 K": [0.0011, 0.011, 0.11, 1.1]}, "second": {"300 K": [0.0014, 0.014, 0.14, 1.1], "600 K": [0.00085, 0.0085, 0.085, 0.79], "900 K": [0.00065, 0.0065, 0.065, 0.62]}, "third": {"300 K": [0.00073, 0.0073, 0.072, 0.64], "600 K": [0.00054, 0.0054, 0.053, 0.51], "900 K": [0.00046, 0.0046, 0.046, 0.44]}}, "fermi_level_below_the_valence_band_top_eV": {"300 K": [-0.18, -0.12, -0.06, 0.01], "600 K": [-0.41, -0.29, -0.17, -0.05], "900 K": [-0.66, -0.48, -0.3, -0.12]}, "conductivity_mass_in_electron_masses": {"300 K": [20, 20, 21, 24], "600 K": [30, 30, 30, 32], "900 K": [38, 38, 39, 40]}, "seebeck_mass_in_electron_masses": {"300 K": [8.4, 8.4, 8.4, 8.5], "600 K": [7.4, 7.4, 7.3, 7.1], "900 K": [6.2, 6.2, 6.2, 6.0]}, "highest_power_factor_over_relaxation_time_1e10_W_per_m_K2_s": {"300 K": 4.1, "600 K": 5.4, "900 K": 5.4}, "doping_at_that_power_factor_per_cm3": {"300 K": 1e+21, "600 K": 1e+21, "900 K": 1e+21}, "seebeck_coefficient_at_that_power_factor_microvolt_per_K": {"300 K": 186, "600 K": 247, "900 K": 276}, "gap_of_these_bands_eV": 6.23}, "ground_state": {"method": "r²SCAN", "program": "dft", "energy_above_hull_meV_per_atom": 0, "magnetic_order": "none"}, "notes_on_the_results": {"notes": ["The holes are so heavy that they may hop rather than move in bands, which the calculation assumes.", "The bands are r²SCAN's, corrected by a fit to HSE06's own levels at 36 k-points. Near the edges the fit misses a point that is left out of it by about 2 meV, on average.", "The bands have a gap of 6.23 eV, against a gap of 5.07 eV in r²SCAN with spin–orbit coupling.", "Within 0.3 eV of their top, the valence bands have maxima at the zone-boundary point k = (0.5, 0.5, 0.5) (one valley), at a point near k = (−0.25, 0.42, 0.42) (one valley, 0.07 eV lower), at a point near k = (−0.3, 0.54, 0.29) (2 valleys, 0.08 eV lower), at the zone-boundary point k = (0, 0.5, 0.5) (one valley, 0.12 eV lower) and further off at other points. Here k is in the reciprocal axes of the conventional cell. Valleys with a barrier of under 15 meV between them count as one. Where two bands cross, the interpolation can make the crossing look like a valley.", "The sums count the calculated bands' states within 1.2 eV of the band edges, with BoltzTraP2's limit on the Fermi function's argument (fd._FD_XMAX) set to 60. For the second set, our script finds the mean squared velocity at each energy in bins of 0.005 meV, on up to eight randomly shifted k-meshes.", "BoltzTraP2 interpolated the bands from 1,092 k-points that symmetry leaves distinct, and misses further points near the edges by about 2 meV. The crystal's lattice planes lie up to 8.4 Å apart, so each k-point near a band edge was put on a line of 16 across the zone, at right angles to those planes. As a check, the sums were repeated with lines of half as many, and with a Fourier series that is smoother from one line to the next, each time with other random shifts. That changes the given tables of Seebeck coefficients and conductivities by 4% or less, with a coefficient's size taken as at least 86 μV/K and at most 500.", "The highest power factor is sought among the dopings of 10¹⁷ to 10²¹ per cm³ that give the coefficient the carriers' own sign, and leave the Fermi level within 0.5 eV of the gap. At 300, 600 and 900 K it is still rising at one of those limits."]}, "run_times": {"this_property": ["r²SCAN+SOC single point with band energies, 7 runs (42 atoms, 24 k-points): from 48 s (bands at 6 k-points) to 1.8 min (bands at 42 k-points) on 16 vCPUs, summing to 10 min.", "Gaussian-process model of a hybrid's correction to the bands, 3 runs: 1 to 2 s each on 4 vCPUs, summing to 4 s.", "HSE06+SOC single point with band energies, 5 runs (42 atoms, 8 k-points, bands at 6 k-points, light settings): 2.1 to 6.4 min each on 32 vCPUs, summing to 22 min.", "r²SCAN+SOC single point with band energies, 21 runs (42 atoms, 24 k-points): from 1.9 min to 12 min (both of those: bands at 46 k-points) on 16 vCPUs (Intel Xeon), summing to 74 min.", "BoltzTraP2, band interpolation and Boltzmann transport, 3 runs (42 atoms, 31 bands): from 34 s (548 irreducible k-points) to 35 s (1,092 irreducible k-points) on 4 vCPUs (Intel Xeon), summing to 1.7 min.", "BoltzTraP2, band interpolation and search for valleys (42 atoms, 31 bands, 145 irreducible k-points): 3 s on 4 vCPUs (Intel Xeon).", "Together these used 34 vCPU-hours."]}}